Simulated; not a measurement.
{"formula": "Ca2PdPt3Sn4", "space_group": "P-4m2", "property": "Bader charges", "method": {"name": "r²SCAN, with Bader's analysis of the density", "program": "our DFT code", "known_error": "In our tests on over 100 crystals, our DFT code's and VASP's mean charges of an element differed by 0.01 e in the median, and by about 0.3 e at most, in perchlorates, where our DFT code's match a calculation with all the electrons."}, "notes": ["Sites are numbered by element in the order of the structure's list, and are given only where an element's atoms differ by 0.05 e or more.", "A Bader charge is not an oxidation state: in a salt it's usually smaller, and in an alloy it also counts how the atoms share the space.", "Our own script averages the atoms' charges, and gives any maximum of the density on a bond between two like atoms of a non-metal or metalloid to those atoms.", "Electrons between the atoms, as in an electride, count as an atom's unless the density has a maximum there.", "The values leave out spin–orbit coupling."], "values": {"mean_charges_e": {"Ca": 1.47, "Pd": -0.7, "Pt": -1.4, "Sn": 0.49}, "charges_of_unlike_sites_e": {"Pt1": -1.19, "Pt2": -1.51, "Sn1": 0.55, "Sn2": 0.55, "Sn3": 0.43}, "mean_basin_volumes_Å3": {"Ca": 15.0, "Pd": 22.5, "Pt": 28.2, "Sn": 21.5}}, "structure": {"cell": {"a": 4.567, "c": 10.709}, "sites": [["Ca", "2g", 0, 0.5, 0.2421], ["Pd", "1a", 0, 0, 0], ["Pt", "1b", 0.5, 0.5, 0], ["Pt", "2g", 0, 0.5, 0.6307], ["Sn", "1c", 0.5, 0.5, 0.5], ["Sn", "1d", 0, 0, 0.5], ["Sn", "2g", 0, 0.5, 0.8743]], "relaxed_in": "r²SCAN", "starting_structure": "a calculated one from the Alexandria database"}, "ground_state": {"method": "r²SCAN", "program": "our DFT code", "energy_above_hull_meV_per_atom": 36, "magnetic_order": "none"}, "run_times": {"this_property": ["Our DFT code, r²SCAN single point with Bader charges (10 atoms, 384 k-points): 51 s on 4 vCPUs (Intel Xeon)."]}}